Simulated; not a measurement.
{"formula": "TlBS3", "space_group": "P2_1/c", "property": "orbital make-up of the electronic states", "method": {"name": "r²SCAN, with Löwdin's projections of the states", "program": "our DFT code", "known_error": "In our tests on 61 crystals, our DFT code and VASP agreed within 0.05 eV on a centre and 1 point on a share nine times in ten, but another choice of orbitals often changes a share by 10 to 60% of itself, and typically moves a centre by 0.1 eV, or by 0.3 for an early metal's d and 0.7 for a metal's p."}, "notes": ["Our DFT code projects the states on free atoms' orbitals, made orthogonal by Löwdin's method, and our own script averages over energy, so counts and shares are approximate.", "A shell's centre is the mean energy of the middle 80% of its filled states, over all its element's atoms, and its marks are the means around their 10% and 90% points. Its count includes its share of the bonds, so a formally empty shell has one too.", "Energies are from the valence-band top, and states are counted down to −17 eV. A shell may have gaps between its marks, so its centre is a mean and needn't be a level. Weight in a distant band can pull a mark far out, and the centre too.", "The shares of the highest filled and the lowest empty state are means over any states that are degenerate with them. Those within 0.3 eV can differ, since a flatter band nearby can outweigh that state.", "The rest of the states lies in shells that aren't named, such as most elements' outer s, or in no orbital, as between the atoms.", "These states are calculated without spin–orbit coupling, which would split Tl 6p.", "The remaining notes are on the crystal's structure and ground state.", "The gap in r²SCAN is typically 20 to 30% too narrow, by our tests.", "With spin–orbit coupling a gap in r²SCAN is usually too narrow, so it needn't be nearer the real one than the gap without."], "values": {"filled_shells": {"Tl 6s": {"electrons_per_atom": 1.9, "centre_eV": -4.55, "lower_mark_eV": -6.1, "upper_mark_eV": -1.7}, "Tl 6p": {"electrons_per_atom": 0.8, "centre_eV": null, "lower_mark_eV": null, "upper_mark_eV": -0.8}, "B 2p": {"electrons_per_atom": 2.3, "centre_eV": null, "lower_mark_eV": null, "upper_mark_eV": -2.5}, "S 3p": {"electrons_per_atom": 4.3, "centre_eV": -3.38, "lower_mark_eV": -7.6, "upper_mark_eV": -0.6}}, "shares_within_0.3_eV_of_the_valence_band_top_percent": {"S 3p": 93, "Tl 6p": 2, "B 2p": 1, "Tl 6s": 1, "the rest": 2}, "shares_within_0.3_eV_of_the_conduction_band_bottom_percent": {"S 3p": 43, "Tl 6p": 36, "B 2p": 4, "Tl 6s": 1, "the rest": 17}, "shares_of_the_highest_filled_state_percent": {"S 3p": 96, "Tl 6s": 1, "the rest": 2}, "shares_of_the_lowest_empty_state_percent": {"S 3p": 41, "Tl 6p": 36, "B 2p": 4, "the rest": 19}}, "structure": {"cell": {"a": 6.954, "b": 11.937, "c": 5.796, "beta": 113.43}, "sites": [["Tl", "4e", 0.2485, 0.087, 0.2737], ["B", "4e", 0.1997, 0.7298, 0.1416], ["S", "4e", 0.0347, 0.6967, 0.7973], ["S", "4e", 0.31, 0.5962, 0.3299], ["S", "4e", 0.4441, 0.6816, 0.6694]], "relaxed_in": "r²SCAN", "starting_structure": "a measured one from the Crystallography Open Database"}, "ground_state": {"method": "r²SCAN", "program": "our DFT code", "energy_above_hull_meV_per_atom": 8, "magnetic_order": "none"}, "notes_on_the_results": {"notes": ["Part of Tl 6p lies far down, among the s bands, which pull its lower mark down to −14.0 eV, and can pull its centre too, which comes out at −4.14 eV, so neither is given as a value.", "Part of B 2p lies far down, among the s bands, which pull its lower mark down to −14.3 eV, and can pull its centre too, which comes out at −6.93 eV, so neither is given as a value."]}, "run_times": {"this_property": ["Our DFT code, r²SCAN single point with density of states (20 atoms, 60 k-points, 495-point k-mesh for the density of states): 36 s on 16 vCPUs (AMD EPYC)."]}}